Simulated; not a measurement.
{"formula": "NiIr2F8", "space_group": "C2/m", "property": "refractive index and optical absorption", "method": {"name": "r²SCAN+U by independent particles, moved to HSE06's gap, without excitons, local fields, phonons or spin–orbit coupling", "program": "dft", "known_error": "We have no test on magnets, and in our tests on 54 other crystals with direct gaps over 1.2 eV, it missed the refractive index measured below the gap by 3% on average."}, "notes": ["Spin–orbit coupling, which is left out, may change the gap and this spectrum.", "HSE06 can hold up moments and open a false gap in a compound that is really a metal, as many with one d electron or a mixed valence are.", "The onsets share the error of HSE06's gap. In our tests on 44 magnetic insulators of 3d metals, HSE06 missed the measured gap, mostly an edge of absorption, by 0.7 eV on average, and was usually too wide.", "The remaining notes are on the crystal's structure and ground state.", "The magnetic orders were compared without spin–orbit coupling, which is strong on Ir, and can change which is lowest.", "r²SCAN+U can choose the wrong magnetic order, or give one to a crystal that really has none."], "caution": "Some of these results are doubtful; see the notes after them.", "structure": {"cell": {"a": 9.468, "b": 7.189, "c": 3.975, "beta": 107.47}, "sites": [["Ni", "2a", 0, 0, 0], ["Ir", "4i", 0.3698, 0, 0.868], ["F", "4i", 0.137, 0, 0.6948], ["F", "4i", 0.3573, 0, 0.3629], ["F", "8j", 0.1377, 0.2296, 0.1687]], "relaxed_in": "r²SCAN+U (U = 2.4 eV on Ni)", "starting_structure": "a calculated one from the Alexandria database"}, "values": {"refractive_index_at_long_wavelengths": 2.21, "electronic_permittivity": 4.89, "refractive_index_at_589_nm": 2.56, "refractive_index_at_589_nm_by_polarisation": {"along b": 2.01, "at 15° from c": 2.41, "at 33° from a": 3.13}, "birefringence_at_long_wavelengths": 0.735, "birefringence_at_589_nm": 1.119, "abbe_number": null, "onset_of_direct_absorption_at_1_per_μm_eV": 2.13, "onset_above_band_gap_eV": 0.54, "onset_of_direct_absorption_at_10_per_μm_eV": 2.41, "direct_absorption_at_589_nm_per_μm": 0.55, "efficiency_of_an_ideal_solar_cell_0.5_μm_thick_by_direct_absorption_percent": 14.6}, "ground_state": {"method": "r²SCAN+U", "program": "dft", "energy_above_hull_meV_per_atom": 181, "magnetic_order": "antiferromagnetic"}, "notes_on_the_results": {"notes": ["Every transition is moved up by 1.27 eV, which makes the least direct gap 1.73 eV, as in HSE06. The band gap in HSE06 is 1.59 eV, and without phonons nothing is absorbed between the two.", "The transition across r²SCAN+U's least direct gap is forbidden or nearly so: its Kane energy 2|p|²/m is under 0.01 eV. No transition at that point up to 3.0 eV higher has a mean Kane energy of 1 eV.", "Direct absorption that is under 1 per μm, but can still matter in a thick piece, begins at the least direct gap of 1.73 eV.", "Some polarisation reaches 1 per μm at 2.11 eV, and at 2.38 eV all of them do, a spread of 0.27 eV. The first polarisation lies along b and the last along b, 0° apart. In between, the strongest absorption falls back to 1.2 per μm, at 2.31 eV.", "Up to 9 eV, the mean ε₂, smoothed, has 5 peaks, of which the lowest in energy and the most prominent are 2.9 at 2.5 eV, 13 at 3.3 eV, 2.6 at 4.8 eV and 3.6 at 6.2 eV.", "Light of 589 nm lies above the direct gap, so the index there is the real part of a complex one, which we haven't tested and which can change fast with the wavelength. The mean index doesn't rise from 656 nm to 486, where it is 2.43 and 2.00, so it has no Abbe number.", "Sunlight (AM1.5G) offers 25.9 mA/cm² above the band gap of 1.59 eV, of which a film 500 nm thick on a mirror, with no reflection at its front, absorbs 12.4 by direct transitions. With only the radiative loss of a perfect absorber with that gap, a film's efficiency would be 14.6%. That is as uncertain as the absorption near the edge.", "The shift exceeds the gap that it corrects, so the strength of the absorption near the edge is uncertain. Where that absorption is strong, the index is uncertain too, even at long wavelengths. In a magnet one shift for all transitions is crude, and those within an ion's own shell, which colour many such crystals, are missing. If p, d or f levels of Ir form a band edge, spin–orbit coupling mixes them, which can brighten a weak or forbidden transition, though not one that parity forbids, and can shrink the spread between polarisations.", "The remaining notes are on the crystal's structure and ground state.", "Against the structure on which the magnetic orders were first compared, the lowest one's relaxation shifts atoms by up to 0.04 Å.", "The crystal has moments on Ir, which has no U, and in our tests on such compounds the gap in r²SCAN+U was typically a third of HSE06's."]}, "run_times": {"this_property": ["HSE06 single point with band energies (22 atoms, 36 k-points, bands at 8 k-points, spin-polarised): 91 s on 16 vCPUs (AMD EPYC).", "r²SCAN+U single point with independent-particle optics, 2 runs (22 atoms, 160 k-points, spin-polarised): 37 s (1 k-point for the optics, 56 empty bands) and 34 min (90 empty bands) on 16 vCPUs (AMD EPYC).", "Together these used 9.5 vCPU-hours."]}}